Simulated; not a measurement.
{"formula": "Cu2CdGeSe2S2", "space_group": "C2", "property": "point defect", "of": {"defect": "Mg on Cu's site"}, "method": {"name": "HSE06 supercell at one k-point, with the atoms held where r²SCAN left them after a search in PBEsol, and corrected for its size", "program": "VASP 6.6.1, with our DFT code for the band gap and the permittivities, and pydefect 0.10.1 for the correction", "known_error": "Twenty donors' levels were 0.13 eV from measured ones on average, but the eight deeper than 0.1 eV were 0.3 off and the worst 1.2."}, "notes": ["Only the nearest neighbours are listed, so longer bonds may be left out.", "A shallow level's depth isn't the hybrid's own, since the model takes its mass and permittivity from the study in r²SCAN.", "The remaining notes are on the crystal's structure and ground state.", "r²SCAN puts Cu's and Ag's filled d levels too high, so such a compound's gap is typically 0.6 to 1.1 eV too narrow, and can close."], "caution": "Some of these results are doubtful; see the notes after them.", "structure": {"cell": {"a": 12.092, "b": 5.626, "c": 5.64, "beta": 117.02}, "sites": [["Cu", "4c", 0.2505, 0, 0.2798], ["Cd", "2a", 0, 0.4955, 0], ["Ge", "2b", 0, 0.015, 0.5], ["Se", "4c", 0.1381, 0.7775, 0.8663], ["S", "4c", 0.1313, 0.2344, 0.4021]], "relaxed_in": "r²SCAN", "starting_structure": "a calculated one from the Open Quantum Materials Database"}, "values": {"host_band_gap_eV": 1.2, "stable_charges": [1, 0], "transition_levels": [{"charges": "+1/0", "above_valence_band_eV": 1.19, "below_conduction_band_eV": 0.01, "kind": "shallow donor"}]}, "ground_state": {"method": "r²SCAN", "program": "our DFT code", "energy_above_hull_meV_per_atom": 12, "magnetic_order": "none"}, "notes_on_the_results": {"notes": ["Charges from +1 to −1 were calculated, in a supercell of 48 atoms whose images lie 10.4 Å apart. There, at one mean-value k-point, away from Γ, VASP relaxed eleven defect structures with PBEsol, and then, with r²SCAN, the best at each charge that the defect held. A relaxation stops, often at its first step in the second functional, once it is predicted to gain under 4 meV more in the first or 8 meV in the second, and that gain is counted. One that runs out of steps may have up to 50 meV left. The size correction (after Kumagai and Oba) uses a static permittivity of 11.2 to 11.5 by axis, from our DFT code's perturbation theory with r²SCAN. That functional gives this crystal a direct gap of only 0.44 eV, so the permittivity is a rough one, from a coarse k-mesh that avoids the points of high symmetry.", "VASP then ran HSE06 on two of the defect's structures and on the perfect cell, with the atoms held. Those are the states that were stable in r²SCAN or might become so, and the hybrid hasn't tested any other charge. The valence-band top is the perfect cell's highest level, moved by r²SCAN's step from its k-point to the true top, and the gap of 1.2 eV is HSE06's by our DFT code.", "As the Fermi level rises through the gap, the defect's charge goes from +1 to 0. (+1/0) is shallow: no deeper state of its electron was found, and a hydrogen-like model with a calculated band mass of 0.12 free-electron masses binds it by roughly 0.013 eV. No negative state was found to be stable in the gap.", "Counting from the valence-band top, the study from r²SCAN's energies, in the same gap, has (+1/0) shallow, about 0.013 eV from the conduction-band bottom by a hydrogen-like model.", "At a charge of +1, it has 2 S at 2.42 Å and 2 Se at 2.53 Å, where Cu had 2 S at 2.28 Å and 2 Se at 2.44 Å."]}, "run_times": {"this_property": ["Our DFT code, r²SCAN single point (8 atoms, 60 k-points): 11 s on 4 vCPUs (Intel Xeon 6975P-C).", "Our DFT code, HSE06 single point with band energies (8 atoms, 5×5×5 k-mesh, bands at 2 k-points): 2.0 min on 16 vCPUs (AMD EPYC).", "Our DFT code, r²SCAN single point with band energies (8 atoms, 5×5×5 k-mesh, bands at 4 k-points): 14 s on 4 vCPUs (AMD EPYC).", "Our DFT code, r²SCAN DFPT permittivity and Born charges with their ground state (8 atoms, 48 k-points): 1.8 min on 16 vCPUs (AMD EPYC).", "Our DFT code, r²SCAN DFPT Γ-point phonons with their ground state (8 atoms, 48 k-points): 12 min on 16 vCPUs (AMD EPYC).", "pydefect, finite-size charge corrections, 19 runs: 2 to 3 s each on 4 vCPUs, summing to 48 s.", "Its runs, timed or not, include those on the perfect crystal, and the semilocal search for the defect's structures."]}}